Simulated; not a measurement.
{"formula": "YMg10Ag2", "space_group": "Fmmm", "property": "surface energy and work function", "of": {"face": "(0 0 1)", "termination": "half a plane of Mg, with 2 Mg at 1.18 Å and 2 Mg at 2.08 Å beneath it as cut"}, "method": {"name": "r²SCAN on a slab", "program": "dft", "known_error": "In our r²SCAN tests, work functions were 0.2 eV too low on average and up to 0.7 (37 faces of 16 crystals), and five elements' mean surface energies within 21% of measurement; compounds' are untested."}, "notes": ["The surface stress is rough: in our test on one face of a metal, it went from 0.8 to 1.9 N/m with the mesh and the thickness.", "The cut leaves half of one plane on each side, and a face that ends in a whole plane can have very different values.", "The cut breaks 49.3 Mg–Mg (2.87 to 3.71 Å) and 4.9 Y–Mg (3.81 Å) bonds per nm², for the two new faces together.", "The slab is bare and stoichiometric. A learned potential (PET-OMat) chose its cut and starting positions, from which r²SCAN relaxed it. A reconstruction may have been missed, and no other thickness was tried."], "caution": "Some of these results are doubtful; see the notes after them.", "values": {"surface_energy_J_per_m2": 0.86, "work_function_eV": 3.39, "tensile_surface_stress_averaged_over_directions_N_per_m": 0.1, "outer_atoms_move_out_from_slab_middle_A": {"Mg": -0.48}}, "structure": {"cell": {"a": 5.731, "b": 14.164, "c": 14.131}, "sites": [["Y", "4a", 0, 0, 0], ["Mg", "8d", 0.25, 0, 0.25], ["Mg", "16m", 0, 0.11, 0.3975], ["Mg", "16m", 0, 0.1793, 0.1667], ["Ag", "8e", 0.25, 0.25, 0]], "relaxed_in": "r²SCAN", "starting_structure": "a calculated one from the Alexandria database", "slab": {"atoms": 26, "thickness_A": 14.1, "surface_cell": {"a": 5.73, "b": 7.64, "gamma": 68.0}}}, "ground_state": {"method": "r²SCAN", "program": "dft", "energy_above_hull_meV_per_atom": 19, "magnetic_order": "none"}, "notes_on_the_results": {"notes": ["Relaxing moves Mg atoms by up to 1.4 Å, so the values are of a face that has rearranged, and may no longer end as it was cut.", "Another cut of this face gives 0.89 J/m², as the mean of its two sides."]}, "run_times": {"this_property": ["The learned potential PET-OMat, first guess at the structure, which DFT may not use (13 atoms): 5 s on 4 vCPUs (AMD EPYC).", "The learned potential PET-OMat, screening and relaxations of candidate slabs, 3 runs (at most 112 atoms): from 57 s (1 face) to 5.5 min (12 faces) on 16 vCPUs, summing to 7.7 min.", "r²SCAN relaxation in a fixed cell, 7 runs (cell with vacuum): from 30 s (26 atoms, 49 k-points, 3 steps) to 3.7 min (78 atoms, 16 k-points, 4 steps) on 16 vCPUs (Intel Xeon), summing to 9.2 min.", "r²SCAN single point, 12 runs: from 10 s (13 atoms, 10×10×10 k-mesh) to 2.1 min (39 atoms, 60 k-points, cell with vacuum) on 16 vCPUs, summing to 13 min.", "Together these used 7.9 vCPU-hours.", "These runs were for 7 cuts of its faces together."]}}